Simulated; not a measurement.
{"formula": "SrHfO3", "space_group": "Pnma", "property": "relaxed structure and ground state", "method": {"name": "LAK", "program": "VASP 6.6.1", "in_general": "The crystal is relaxed with density functional theory in VASP, a plane-wave PAW code, using LAK, a meta-GGA functional, with spin. DFT starts from a learned potential's guess (PET-MAD or PET-OMat) where that lies near the starting structure, and from the starting structure too where the guess goes far. A few collinear magnetic orders are tried wherever a moment survives, and the relaxation keeps the starting symmetry unless such an order lowers it. All this is at 0 K, for perfectly ordered crystals, without zero-point energy, spin–orbit coupling, a Hubbard U or long-range dispersion forces. VASP gives the energies, forces and stresses, and our own optimiser moves the atoms and the cell, with the stress corrected for the finite cutoff."}, "structure": {"cell": {"a": 5.836, "b": 8.22, "c": 5.808}, "sites": [["Sr", "4c", 0.0267, 0.25, 0.4944], ["Hf", "4a", 0, 0, 0], ["O", "4c", 0.4853, 0.25, 0.5675], ["O", "8d", 0.2179, 0.5355, 0.7177]], "relaxed_in": "LAK", "starting_structure": "a calculated one from the Materials Project", "before_relaxation": {"space_group": "Pnma", "cell": {"a": 5.777, "b": 8.141, "c": 5.761}, "sites": [["Sr", "4c", 0.0244, 0.25, 0.4948], ["Hf", "4a", 0, 0, 0], ["O", "4c", 0.4866, 0.25, 0.5663], ["O", "8d", 0.2193, 0.5348, 0.7193]]}}, "values": {"volume_Å3_per_atom": 13.93, "density_g_per_cm3": 7.49, "formation_energy_eV_per_atom": -3.665, "band_gap_eV": 4.9, "least_direct_gap_eV": 4.93, "magnetic_order": "none"}, "notes_on_the_results": {"notes": ["Relaxed SrHfO₃: space group Pnma, 20 atoms in the primitive cell, 13.93 Å³ per atom, 7.49 g/cm³", "Neighbours: Sr has 10 O at 2.56 to 3.27 Å [2 more O at 3.40 Å]. Hf has 6 O (2 at 2.09 and 4 at 2.10 Å) [HfO₆ octahedron]. O1 has 2 Hf at 2.09 Å (158° apart) and 4 Sr (2 at 2.56 to 2.71 and 2 at 3.19 to 3.27 Å). O2 has 2 Hf at 2.10 Å (158° apart) and 3 Sr (1 at 2.58, 1 at 2.81 and 1 at 2.90 Å). The shortest Sr–Hf distance is 3.44 Å.", "Formation energy: −3.665 eV per atom, from fcc Sr (space group Fm-3m), hcp Hf (space group P6_3/mmc) and O₂ molecules.", "Magnetism: no moments survive from a start with parallel spins.", "Band gap (LAK): 4.90 eV, indirect, from the zone-boundary point k = (0.5, 0, 0.5) to Γ. The least direct gap is 4.93 eV, at Γ. Here k is in the reciprocal axes of the conventional cell."]}, "run_times": {"this_calculation": ["VASP, LAK single point, 2 runs (20 atoms): 5.8 min (72 k-points) and 13 min (24 k-points, spin-polarised, light settings) on 4 vCPUs (Intel Xeon).", "The learned potential PET-OMat, finite-difference Hessian to precondition DFT's relaxation (20 atoms): 8 s on 4 vCPUs (Intel Xeon).", "VASP, LAK relaxation (20 atoms, 24 k-points, 4 steps): 6.4 min on 16 vCPUs (AMD EPYC).", "VASP, LAK single point with band energies (20 atoms, 36 k-points, bands at 88 k-points): 10 min on 16 vCPUs (Intel Xeon).", "Together these used 5.7 vCPU-hours."]}}